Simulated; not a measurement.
{"formula": "ZnSn4Sb5", "space_group": "R3m", "property": "optical response and colour of a metal", "method": {"name": "r²SCAN+rVV10", "program": "dft", "known_error": "In our tests on 21 metals, its reflectance near 633 nm missed the measured one by 4 percentage points in the median, but by 19 to 28 in copper, TiN and AuAl₂, and in an earlier test by 38 in VN."}, "notes": ["The spectrum is that of independent particles, without local fields or spin–orbit coupling. The free electrons' damping isn't calculated, but taken as 0.1 eV. The transitions between bands are smeared by 0.1 eV, and their lifetimes, which would smooth peaks and dips, are left out.", "A reflectance is a flat surface's at normal incidence, and the colour is that of its mirror reflection in daylight. They and ε are means over polarisations. The film is free-standing and has that mean ε, and the sunlight is AM1.5G. The sphere is far smaller than the wavelength, and a value for a range is a mean over photon energy. The dip is the lowest clear local minimum from 390 to 750 nm, and its place is only rough.", "Local fields would change ε most for light polarised perpendicular to its layers.", "The lowest plasmon is taken as the first energy at which ε₁ rises through zero with an ε₂ under 2, or under 5 if that zero is sharp. The strongest peak of energy loss can lie far higher. Over 8 eV ε₁ often grazes zero, so the plasmon can be many eV wide, and another zero could have counted. Its energy hasn't been tested against measurement."], "structure": {"cell": {"a": 4.397, "c": 62.54}, "sites": [["Zn", "3a", 0, 0, 0], ["Sn", "3a", 0, 0, 0.2004], ["Sn", "3a", 0, 0, 0.3853], ["Sn", "3a", 0, 0, 0.6019], ["Sn", "3a", 0, 0, 0.7919], ["Sb", "3a", 0, 0, 0.1467], ["Sb", "3a", 0, 0, 0.3406], ["Sb", "3a", 0, 0, 0.5562], ["Sb", "3a", 0, 0, 0.7397], ["Sb", "3a", 0, 0, 0.9561]], "relaxed_in": "r²SCAN+rVV10", "starting_structure": "a calculated one from the Alexandria database"}, "values": {"unscreened_plasma_energy_of_free_electrons_eV": 1.95, "polarisation_of_plasmon_and_onset": "none, as they are those of the mean ε", "lowest_plasmon_eV": 13.62, "interband_onset_eV": null, "reflectance_percent": {"450 nm": 45, "550 nm": 38, "633 nm": 37, "650 nm": 40}, "permittivity_at_633_nm": {"ε1": 8.0, "ε2": 8.7}, "dip_in_reflectance": {"wavelength_nm": 610, "reflectance_percent": 35}, "interband_ε2": {"0.5 eV": 25, "0.75 eV": 20, "1 eV": 24, "1.25 eV": 11, "1.5 eV": 11, "2 eV": 8.3, "3 eV": 16, "5 eV": 7.6}, "colour_CIELAB": {"L*": 69, "a*": 0, "b*": -7, "C*": 7}, "sunlight_absorbed_by_an_opaque_piece_percent": 57, "daylight_through_a_10_nm_film_percent": 37, "width_of_hyperbolic_range_eV": 0.0, "absorption_of_a_small_sphere_in_water_um2_per_um3": {"400 to 700 nm": 9.9, "700 to 1350 nm": 5.0}, "mean_interband_ε2_from_800_to_2500_nm": 17}, "ground_state": {"method": "r²SCAN+rVV10", "program": "dft", "energy_above_hull_meV_per_atom": 129, "magnetic_order": "none"}, "notes_on_the_results": {"notes": ["The free electrons' plasma energy is 1.95 eV (2.0 across c and 1.9 along c). The mean ε₁ first rises through zero at 0.27 eV, but with an ε₂ of 45 that is too damped to count as a plasmon. The lowest zero that is sharp, or has little loss, is the plasmon at 13.62 eV.", "Up to 8 eV, the mean ε₂ of the transitions between bands has local peaks of 31 at 0.9 eV and 19 at 3.6 eV. It is already over 1 at 0.3 eV, the lowest energy that is looked at, so no onset is given. A clear window, in which it stays under 1 just above the plasmon, is looked for only where the plasmon lies under 5 eV.", "Between 0.5 and 5 eV, a small sphere of it in water absorbs with its most prominent peak at 1.94 eV, where its cross-section for each volume is 11 μm² per μm³ and ε is −0.52 + 8.6i for the polarisation that absorbs most. By 5 eV that cross-section has risen further, to 65. The sphere's plasmon needs ε₁ near −3.5 and a small ε₂.", "From 0.94 eV to 1.42 eV, ε₁ is negative for one polarisation and positive for another, and that is the widest of several such stretches. But to count as hyperbolic it has to be larger in size than ε₂ in both, and no such range is 0.05 eV wide. Within that stretch it comes nearest at 1.12 eV, where ε is 7.1 + 7.1i across c and −14 + 31i along c."]}, "run_times": {"this_property": ["r²SCAN+rVV10 single point with independent-particle optics (10 atoms, 200 k-points, 166 bands, k·p interpolation between the k-points): 3.5 min on 4 vCPUs (Intel Xeon)."]}}